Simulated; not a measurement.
{"material": "amorphous SiO₂/largely crystalline HfO₂ with an oxide layer of 75% Ga and 25% C", "family": "dipole layers between amorphous silica and largely crystalline hafnia", "design": {"dopant": "C", "codopant": "Ga", "share": 75}, "added_cations_1e14_per_cm2": {"C": 1.81, "Ga": 5.44}, "method": "Learned potentials made this structure. NEP89 quenched the two films, and PET-MAD relaxed them, and then, with every mass set to 25 u, melted the middle of the stack at 5000 K, held it at 3200 K for 4.5 ps, cooled it to 1400 K in 9 ps and then to 100 K, and relaxed it. r²SCAN at 500 eV (PAW, Γ point, dipole correction) then relaxed it for up to 12 steps, towards 0.12 eV/Å. Atoms tagged 0 stayed where the potentials put them, and those tagged 2 moved as one body. The undoped stacks' and crystalline oxides' values were calculated beforehand in the DFT code, with the same PAW files. A threshold shift is the vacuum step of a blank, which is the same stack with a layer of HfO₂, less this stack's. In trials with C alone, no chain of bonds joined the silica to the hafnia in 12 of 16 cells. The shift of such a cell is that of two separate faces with the oxide between them, and not of a bonded gate stack. About half of the carbon was free CO₂.", "check_against_measurements": "This method missed its check: for six elements, differences between mean shifts were 0.32 V off, where 0.25 was allowed and predicting no change gives 0.44. That supports a large change's direction, and not its size. The other quantities are unchecked. No measured shift was compared for C. No measured shift was compared for Ga.", "limits": "There is no silicon channel, gate metal or fixed charge, and the layer was put at the interface by hand. The potentials have no explicit long-range electrostatics. PET-MAD's energies favour large dipoles more than r²SCAN's do, so it probably exaggerates differences between layers. The slab's free faces can set its gap. The melt's height is fixed by an assumed volume for each oxide, which the added thickness mostly repeats.", "note": "This is one small glass. Its step scatters from glass to glass by 0.6 to 1.2 V, depending on the layer, so only the mean of many is a prediction. A state's shares are as the DFT code divides it among the atoms, and another division would give other shares.", "zero_of_the_shifts": "The blank only adds HfO₂ to HfO₂, which should shift nothing, yet its vacuum step lies 0.26 ± 0.05 V from that of the stack with no layer, for an unknown cause. So the zero of these shifts is unsure by about that much, and those from the blank were mostly more negative than the measured ones.", "threshold_shift_of_all_cells_V": {"mean": 0.051, "standard_error": 0.082, "cells": 126, "mean_from_the_stack_with_no_layer": 0.314}, "r2SCAN": {"vacuum_step_hafnia_less_silica_eV": -1.355, "slab_gap_eV": 3.688, "highest_filled_state_shares": {"Si": 0.0, "O": 0.95, "Hf": 0.05, "Ga": 0.0, "C": 0.0}, "lowest_empty_state_shares": {"Si": 0.02, "O": 0.55, "Hf": 0.17, "Ga": 0.23, "C": 0.03}, "threshold_shift_V": -1.047, "largest_force_left_eV_per_angstrom": 0.1, "dopants": {"C": {"effective_coordination_number": 2.95, "oxygen_bond_angstrom": 1.279, "share_of_its_oxygens_on_Si": 0.0, "share_of_its_oxygens_on_Hf": 0.83}, "Ga": {"effective_coordination_number": 4.16, "oxygen_bond_angstrom": 1.876, "share_of_its_oxygens_on_Si": 0.38, "share_of_its_oxygens_on_Hf": 0.71}}, "Si_O_Si_bridges": 42, "oxygens_on_one_Si": 12, "O_O_bonds": 0}, "structure_from_the_learned_potentials": {"cell_angstrom": [10.5, 10.5, 29.0], "elements": "Si O O O O O Si Si Si O O Si O O O O Si O Si O O Si Si O O O Si O O Si O O Si Si O Si O Si O O Si Si Si O O O O O Si O O O O O O O O O Si O O O Si O Si O Si O O O Si O Hf Hf Hf O O O O O O O O O O O O Hf Hf Hf O O Hf Hf Hf O Hf Hf O Hf Hf O O O O O Hf O O O Hf Hf O Hf O O O Hf O Hf O O O O O O O O Hf O O O O O O Hf Hf Hf O Hf O O O O Ga C Ga Ga O O O O O O O Ga O O O C O O O Ga Ga", "tags": "111000101110100101011000000101000111100011001001010100101011011010010101222211222112211111121122212121211122111121112212211112222212212122211122111111111111111111111", "positions_angstrom": [[9.388, 5.913, 11.144], [8.981, 4.989, 9.874], [3.553, 2.219, 10.734], [1.648, 9.165, 5.658], [3.771, 7.743, 5.28], [7.476, 1.032, 5.921], [2.388, 2.394, 11.828], [8.667, 5.42, 8.334], [4.738, 5.917, 15.275], [5.797, 9.473, 14.064], [6.084, 7.596, 12.064], [5.131, 8.196, 6.067], [0.161, 9.696, 12.643], [7.151, 5.95, 8.214], [3.136, 3.356, 7.224], [8.545, 7.269, 10.792], [9.757, 3.975, 6.312], [4.602, 7.177, 14.256], [4.71, 3.02, 7.196], [1.745, 0.997, 12.185], [1.925, 4.504, 9.27], [0.182, 9.459, 6.274], [2.316, 7.725, 5.977], [6.136, 0.165, 7.944], [9.752, 8.157, 5.937], [8.655, 4.036, 7.501], [6.038, 0.501, 6.384], [1.948, 9.365, 10.662], [9.465, 2.635, 5.507], [1.692, 4.906, 10.835], [4.958, 1.707, 6.258], [1.26, 6.576, 5.557], [10.224, 6.617, 6.122], [3.496, 8.943, 10.753], [5.546, 3.734, 11.33], [5.125, 2.537, 10.331], [8.1, 8.864, 12.71], [5.891, 5.716, 7.226], [1.317, 1.88, 8.525], [0.708, 3.971, 7.029], [5.957, 10.398, 9.551], [5.11, 8.28, 13.19], [0.189, 0.71, 8.684], [9.818, 6.382, 7.693], [7.991, 0.589, 14.133], [0.458, 9.828, 7.85], [9.933, 0.17, 5.558], [6.128, 1.257, 10.446], [9.016, 1.282, 6.275], [1.217, 3.447, 11.448], [6.062, 6.858, 6.052], [10.444, 0.419, 10.253], [9.345, 1.273, 7.895], [4.539, 5.926, 8.117], [4.433, 9.96, 9.928], [2.402, 7.455, 7.587], [9.026, 5.453, 12.663], [9.585, 5.311, 5.384], [0.927, 10.347, 11.408], [3.62, 7.537, 9.968], [4.741, 8.423, 7.638], [3.868, 8.858, 12.331], [6.396, 0.403, 14.517], [5.104, 2.772, 8.74], [7.424, 8.266, 11.378], [5.697, 9.625, 5.561], [1.774, 3.389, 8.094], [0.523, 6.014, 11.057], [5.662, 4.224, 6.626], [3.077, 3.024, 13.184], [3.788, 7.325, 8.394], [6.985, 9.292, 10.192], [4.383, 4.558, 23.28], [7.884, 9.81, 23.298], [6.133, 1.894, 22.183], [7.883, 0.778, 21.906], [0.904, 6.074, 17.274], [8.124, 2.209, 17.78], [6.135, 8.516, 23.667], [4.384, 3.305, 21.695], [7.887, 8.56, 21.713], [6.334, 7.376, 20.098], [3.204, 2.569, 15.909], [6.131, 5.705, 23.712], [6.13, 0.459, 23.719], [6.217, 2.627, 19.77], [8.477, 3.433, 15.191], [0.754, 8.879, 19.599], [2.56, 1.036, 17.603], [2.783, 6.161, 18.178], [9.876, 4.559, 19.177], [4.383, 0.778, 21.898], [6.116, 6.636, 18.335], [9.491, 6.355, 18.209], [4.383, 9.812, 23.295], [0.883, 0.779, 21.899], [0.883, 4.559, 23.285], [8.188, 3.377, 19.529], [4.386, 8.557, 21.711], [9.365, 9.443, 13.991], [7.882, 4.558, 23.283], [10.415, 8.296, 17.812], [2.633, 0.462, 23.716], [6.723, 0.553, 16.156], [1.987, 10.191, 18.852], [3.505, 5.68, 16.24], [2.635, 7.148, 22.192], [9.63, 3.266, 23.658], [7.501, 5.038, 18.368], [1.035, 2.246, 17.776], [4.178, 3.419, 19.6], [9.595, 5.03, 14.516], [9.636, 8.518, 23.668], [7.952, 8.898, 19.676], [9.582, 7.266, 20.046], [1.558, 0.262, 15.849], [7.884, 6.033, 21.9], [9.632, 1.896, 22.187], [9.588, 9.923, 19.874], [9.635, 7.149, 22.193], [2.635, 5.706, 23.713], [2.617, 2.147, 20.091], [0.956, 4.67, 14.562], [7.841, 7.68, 18.005], [2.379, 4.463, 19.153], [2.634, 3.266, 23.651], [0.879, 3.306, 21.701], [9.634, 0.461, 23.72], [2.633, 1.895, 22.181], [7.883, 3.306, 21.698], [4.482, 7.867, 17.754], [9.633, 5.706, 23.713], [0.885, 6.031, 21.899], [9.637, 2.159, 20.105], [0.884, 8.556, 21.711], [6.246, 1.32, 18.028], [0.883, 9.813, 23.294], [6.134, 7.148, 22.191], [6.132, 3.264, 23.652], [0.859, 3.134, 19.519], [4.69, 5.251, 18.83], [4.895, 4.596, 14.238], [4.385, 6.031, 21.894], [2.633, 8.518, 23.665], [0.768, 7.714, 16.325], [3.699, 8.701, 17.136], [8.372, 1.7, 15.868], [2.001, 3.248, 14.767], [4.312, 1.896, 18.211], [2.245, 7.319, 19.72], [5.47, 1.623, 14.079], [2.57, 8.149, 16.799], [3.034, 5.371, 11.61], [10.25, 7.841, 14.844], [8.863, 5.733, 16.234], [4.302, 4.402, 12.454], [6.66, 10.281, 19.085], [3.997, 9.892, 16.922], [6.06, 3.192, 16.57], [0.547, 0.921, 15.508], [0.547, 2.003, 14.847], [9.852, 0.412, 15.777], [6.122, 5.996, 16.149], [4.872, 2.894, 15.227], [7.347, 4.531, 16.475]]}, "structure_after_r2SCAN": {"cell_angstrom": [10.5, 10.5, 29.0], "elements": "Si O O O O O Si Si Si O O Si O O O O Si O Si O O Si Si O O O Si O O Si O O Si Si O Si O Si O O Si Si Si O O O O O Si O O O O O O O O O Si O O O Si O Si O Si O O O Si O Hf Hf Hf O O O O O O O O O O O O Hf Hf Hf O O Hf Hf Hf O Hf Hf O Hf Hf O O O O O Hf O O O Hf Hf O Hf O O O Hf O Hf O O O O O O O O Hf O O O O O O Hf Hf Hf O Hf O O O O Ga C Ga Ga O O O O O O O Ga O O O C O O O Ga Ga", "tags": "111000101110100101011000000101000111100011001001010100101011011010010101222211222112211111121122212121211122111121112212211112222212212122211122111111111111111111111", "positions_angstrom": [[9.416, 5.955, 11.074], [9.001, 4.976, 9.858], [3.57, 2.245, 10.695], [1.648, 9.165, 5.658], [3.771, 7.743, 5.28], [7.476, 1.032, 5.921], [2.409, 2.431, 11.785], [8.667, 5.42, 8.334], [4.802, 5.941, 15.128], [5.874, 9.482, 13.969], [6.118, 7.624, 11.958], [5.131, 8.196, 6.067], [0.219, 9.715, 12.629], [7.151, 5.95, 8.214], [3.136, 3.356, 7.224], [8.589, 7.303, 10.666], [9.757, 3.975, 6.312], [4.634, 7.201, 14.126], [4.71, 3.02, 7.196], [1.769, 1.036, 12.144], [1.936, 4.518, 9.246], [0.182, 9.459, 6.274], [2.316, 7.725, 5.977], [6.136, 0.165, 7.944], [9.752, 8.157, 5.937], [8.655, 4.036, 7.501], [6.038, 0.501, 6.384], [1.965, 9.416, 10.614], [9.465, 2.635, 5.507], [1.702, 4.939, 10.8], [4.958, 1.707, 6.258], [1.26, 6.576, 5.557], [10.224, 6.617, 6.122], [3.507, 8.983, 10.713], [5.582, 3.763, 11.28], [5.149, 2.547, 10.321], [8.163, 8.842, 12.624], [5.891, 5.716, 7.226], [1.317, 1.88, 8.525], [0.708, 3.971, 7.029], [5.975, 10.424, 9.54], [5.16, 8.314, 13.091], [0.189, 0.71, 8.684], [9.818, 6.382, 7.693], [8.035, 0.622, 13.972], [0.458, 9.828, 7.85], [9.933, 0.17, 5.558], [6.148, 1.269, 10.45], [9.016, 1.282, 6.275], [1.232, 3.482, 11.42], [6.062, 6.858, 6.052], [10.43, 0.434, 10.251], [9.345, 1.273, 7.895], [4.539, 5.926, 8.117], [4.448, 9.991, 9.891], [2.402, 7.455, 7.587], [9.022, 5.511, 12.577], [9.585, 5.311, 5.384], [0.948, 10.383, 11.384], [3.629, 7.56, 9.964], [4.741, 8.423, 7.638], [3.901, 8.917, 12.281], [6.453, 0.437, 14.374], [5.104, 2.772, 8.74], [7.47, 8.28, 11.29], [5.697, 9.625, 5.561], [1.774, 3.389, 8.094], [0.545, 6.061, 10.996], [5.662, 4.224, 6.626], [3.118, 3.068, 13.12], [3.788, 7.325, 8.394], [7.027, 9.327, 10.135], [4.448, 4.686, 23.062], [7.948, 9.939, 23.08], [6.197, 2.022, 21.965], [7.948, 0.907, 21.687], [0.991, 6.162, 17.092], [8.181, 2.309, 17.594], [6.199, 8.644, 23.449], [4.449, 3.433, 21.477], [7.951, 8.688, 21.494], [6.408, 7.479, 19.884], [3.268, 2.586, 15.781], [6.195, 5.834, 23.494], [6.194, 0.588, 23.501], [6.287, 2.719, 19.588], [8.517, 3.472, 15.026], [0.811, 8.983, 19.396], [2.634, 1.131, 17.46], [2.869, 6.259, 18.001], [9.94, 4.666, 18.965], [4.448, 0.906, 21.68], [6.197, 6.738, 18.131], [9.577, 6.459, 17.998], [4.447, 9.94, 23.077], [0.947, 0.907, 21.68], [0.947, 4.688, 23.067], [8.254, 3.481, 19.334], [4.45, 8.686, 21.493], [9.388, 9.445, 13.927], [7.946, 4.686, 23.065], [10.509, 8.392, 17.601], [2.697, 0.59, 23.498], [6.784, 0.606, 16.006], [2.086, 10.262, 18.684], [3.566, 5.69, 16.078], [2.699, 7.276, 21.974], [9.694, 3.394, 23.44], [7.55, 5.123, 18.189], [1.095, 2.336, 17.574], [4.252, 3.528, 19.397], [9.652, 5.07, 14.394], [9.7, 8.646, 23.45], [8.029, 8.999, 19.46], [9.646, 7.378, 19.83], [1.576, 0.267, 15.749], [7.948, 6.162, 21.682], [9.697, 2.025, 21.969], [9.655, 10.04, 19.634], [9.699, 7.277, 21.975], [2.699, 5.835, 23.495], [2.675, 2.252, 19.865], [1.004, 4.691, 14.427], [7.921, 7.783, 17.782], [2.46, 4.563, 18.951], [2.699, 3.395, 23.432], [0.943, 3.434, 21.483], [9.699, 0.59, 23.502], [2.698, 2.023, 21.963], [7.947, 3.434, 21.48], [4.591, 7.977, 17.538], [9.697, 5.835, 23.495], [0.949, 6.159, 21.681], [9.71, 2.277, 19.892], [0.948, 8.685, 21.493], [6.302, 1.405, 17.864], [0.948, 9.941, 23.076], [6.198, 7.277, 21.973], [6.196, 3.392, 23.434], [0.921, 3.253, 19.305], [4.768, 5.358, 18.641], [4.98, 4.626, 14.104], [4.449, 6.159, 21.676], [2.698, 8.647, 23.447], [0.891, 7.798, 16.135], [3.793, 8.801, 16.924], [8.424, 1.748, 15.712], [2.024, 3.27, 14.697], [4.389, 1.981, 18.046], [2.32, 7.421, 19.522], [5.491, 1.625, 13.929], [2.689, 8.219, 16.563], [3.041, 5.413, 11.563], [10.296, 7.835, 14.707], [8.914, 5.774, 16.087], [4.326, 4.452, 12.362], [6.705, 10.364, 18.911], [4.066, 10.001, 16.731], [6.096, 3.253, 16.403], [0.574, 0.932, 15.399], [0.585, 2.012, 14.732], [9.868, 0.436, 15.669], [6.197, 6.05, 15.966], [4.92, 2.919, 15.06], [7.395, 4.574, 16.32]]}, "run_times": ["melt and quench of 2 cells with the learned potential PET-MAD, 64 runs (165 atoms): 2,053 to 5,381 s each on 4 vCPUs (AMD EPYC, Intel Xeon).", "r²SCAN relaxation, 126 runs (165 atoms): 139 to 1,157 s each on 16 vCPUs (AMD EPYC, Intel Xeon).", "HSE06 single point, 4 runs (165 atoms): 400 to 751 s each on 16 vCPUs (AMD EPYC, Intel Xeon)."]}